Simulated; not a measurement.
{"step": "SiCl3OCH(CH3)2* → CH3CH(CH3)O* + SiCl3*", "face": "C54-TiSi₂(131)", "about": "Part of a network of reactions for the thermal atomic layer deposition of TiSi2 on itself. The slab was cut from the crystal at rev-vdW-DF2's lattice (a = 4.805, b = 8.267, c = 8.541 Å), and is 7.5 Å thick, with its lowest 50% of atoms held and Si and Ti outermost. In rev-vdW-DF2 its surface energy is 10% above that of the lowest face that was tried, (111), at chemical potentials midway between those of the film's equilibria with its two neighbouring solids. In rev-vdW-DF2's tests of this slab with Cl, CO and an adatom, a finer k-mesh than the energies' moved an energy of adsorption by up to 0.01 eV (0.8%), a wider cell (where the site was the same) by 0.008 eV (0.5%), and more held layers by 0.01 eV (0.7%), where the percentages are of those energies' mean size. By rev-vdW-DF2's static energies this ending would take up more Si even at the film's Si-poor limit, so a lone fragment here binds to a face that would probably be partly covered. The film is taken to be this form of the crystal, though it may grow in another, or be amorphous.", "method": "Plane-wave PAW DFT in our DFT code. rev-vdW-DF2 made the structures and vibrations, from starts that learned potentials proposed, and r²SCAN+rVV10, optB88-vdW and RPBE are single points on those structures. optB88-vdW is close kin to rev-vdW-DF2, so their agreement shows little, and RPBE has no dispersion, so it binds large fragments too weakly. A star marks what is adsorbed. Each fragment is alone in its cell on a clean face, where a film that grows is crowded and rough. Energies are electronic, with no zero-point energy unless they say so. The slab is Ti24Si48, with its lowest 36 atoms held, in a cell of 1.11 nm² by 27.5 Å, with a dipole correction. Its k-mesh is 2×2 shifted for structures and 3×3 shifted for energies, which are extrapolated from a Gaussian smearing of 0.2 eV. Each energy had a search for lower electronic states. rev-vdW-DF2's also tested for a magnet, and the other methods have spin only where it found one. Wavenumbers are with the slab held still, so by the reduced mass the stretch of a bond to one of its atoms is too low, by up to about half where that atom is much the lighter. Reactants and products are each at their lowest found, and apart, from runs that aren't among those timed here. For a metal complex that any cycle doses, a whole silane, H2, O2, O3 and N2O, that is only among the forms in which it lands from the gas. Free molecules and solids were relaxed in rev-vdW-DF2 too, in cells and meshes of their own, and each method has one cutoff for them and the slab. Atoms count as bonded within 1.22 times the sum of their covalent radii plus 0.1 Å, and hollows of different stacking aren't told apart.", "search": "The learned potential PET-MAD began 36 scans and 80 guesses with the bonds half made, and refined the lowest. Another learned potential climbed from 32 copies of the lowest tops. DFT tried 3 of the lowest paths, and a lower one may exist. Moves between sites and conformers are taken to be faster than the step. One calculator jumped between all these structures, which is the likely cause of any warning on its trajectory's energy.", "known_errors": ["Against 15 barriers of small molecules on Ru, Rh, Ir and NiAl, derived from measurements (three are those of functionals that match molecular beams, one of them RPBE), the mean absolute error was 0.41 eV (46% of the mean size) in rev-vdW-DF2, 0.50 (55%) in r²SCAN+rVV10, 0.35 (39%) in optB88-vdW and 0.16 (18%) in RPBE. On average rev-vdW-DF2 put the 7 from the gas 0.56 eV (77%) too low, the 5 splittings on the surface 0.29 eV (31%) too low and the 3 recombinations 0.28 eV (22%) too high. In rev-vdW-DF2, 29 differences between them of over 0.2 eV (0.87 on average) were 58% off, and 86% had the right sign. So rev-vdW-DF2 missed our pass mark (0.2 eV and 25%, with differences under 50% off and 85% right in sign). RPBE met it. Trends between faces are barely tested. No measured case had a halogen, a precursor or a large ligand, or was on Mo or a silicide.", "A random 162 steps were searched again on PET-MAD alone, about three times as hard and from another seed. In rev-vdW-DF2 its top was over 0.1 eV lower (about 14% of a typical barrier) in 24, and that much higher in 11. Only 10 of the lower ones were converged saddles that lead to the products, and those were at most 0.5 eV lower.", "As a test of the program alone, VASP made r²SCAN+rVV10 single points on the same structures for 1099 steps of smaller fragments without spin. Its barriers differed from our DFT code's by a mean 0.004 eV (0.6% of their mean size), and by at most 0.03."], "outcome": "On the lowest proposed path DFT couldn't converge this step's saddle, so the barrier is only an estimate, which may be too high or too low. The top is no stationary point: DFT relaxed it with its reacting coordinates held where PET-MAD's path was highest, and with springs on any other bond within the adsorbate that was about to part. Its distances from the slab were held too, as a first relaxation slid away from that point or was otherwise unsound. ", "reaction_energy_eV": {"rev-vdW-DF2": -1.85, "r²SCAN+rVV10": -1.62, "optB88-vdW": -1.77, "RPBE": -1.91, "range": "0.29 eV, 16% of their mean size (0.23 eV without RPBE)", "signs": "agree"}, "in_rev-vdW-DF2": {"apart": {"SiCl3OCH(CH3)2*": "O to 1 Ti; Cl to 1 Ti", "CH3CH(CH3)O*": "O to 1 Ti", "SiCl3*": "Cl to 1 Ti (×2); Si to 1 Si and 2 Ti"}, "at_the_top": {"bonds_to_the_slab_Å": {"C7–Ti(s)": [2.61], "Cl15–Ti(s)": [2.56]}, "own_bonds_Å": {"C1–C5": 1.52, "C5–C7": 1.52, "C5–O11": 1.47, "O11–Si12": 1.7, "Si12–Cl13": 2.04, "Si12–Cl14": 2.04, "Si12–Cl15": 2.11}, "bader_charge_e": -0.2, "bader_charges_e": {"C1": 0.02, "C5": 0.43, "C7": -0.07, "O11": -1.33, "Si12": 2.89, "Cl13": -0.74, "Cl14": -0.73, "Cl15": -0.76}, "work_function_eV": {"clean": 4.38, "with_it": 3.8}, "d_band_centre_of_the_bonded_atoms_when_clean_eV": 0.95, "largest_move_of_a_slab_atom_Å": 0.12, "wavenumbers_cm-1": "18 27 46 61 73 84 93 121 145 159 189 215 229 260 305 322 381 395 454 488 530 582 641 815 860 905 926 1085 1119 1129 1293 1326 1338 1362 1422 1439 1440 1503 2741 2869 2921 2947 2994 3011 3037"}}, "notes": ["SiCl3OCH(CH3)2* is taken as it lands from the gas, with no full bond from its Si to the slab. A form with one may be much lower, and may be the one in which it lands on another face.", "Past the top further bonds part, to give CH3CH(CH3)O* + SiCl2* + Cl*, so the path doesn't end at the equation's products, and any backward rate follows only from detailed balance.", "In RPBE the reactant lies above the free molecule at this structure, so that method's rates here mean little."], "run_times": ["a search for a fragment's poses with the learned potential PET-MAD (87 atoms): 689 s on 16 vCPUs (AMD EPYC).", "a search for a step's saddles with the learned potential PET-MAD (87 atoms): 3,753 s on 16 vCPUs (Intel Xeon).", "rev-vdW-DF2 search for a saddle and its ends in our DFT code, with the learned potential PET-MAD choosing the steps (87 atoms): 3,708 s on 16 vCPUs (AMD EPYC).", "rev-vdW-DF2 relaxation of a slab in our DFT code (72 atoms): 31 s on 16 vCPUs (AMD EPYC).", "rev-vdW-DF2 single point on a slab in our DFT code, with a search for lower electronic states, 3 runs (72 to 87 atoms): 82 to 1,055 s each on 16 vCPUs (Intel Xeon).", "r²SCAN+rVV10 single point on a slab in our DFT code, with a search for lower electronic states, 2 runs (72 to 87 atoms): 185 to 293 s each on 16 vCPUs (Intel Xeon).", "optB88-vdW single point on a slab in our DFT code, with a search for lower electronic states, 2 runs (72 to 87 atoms): 39 to 45 s each on 16 vCPUs (AMD EPYC).", "RPBE single point on a slab in our DFT code, with a search for lower electronic states, 2 runs (72 to 87 atoms): 40 to 41 s each on 16 vCPUs (AMD EPYC).", "searches for saddles and their ends with a learned potential, and not DFT (87 atoms): 23 s on one shared H100.", "rev-vdW-DF2 relaxation of a held top in our DFT code, with the learned potential PET-MAD choosing the steps (87 atoms): 112 s on 16 vCPUs (Intel Xeon).", "rev-vdW-DF2 force constants of an adsorbate by finite differences in our DFT code, 3 runs (87 atoms): 332 to 499 s each on 16 vCPUs (AMD EPYC)."]}